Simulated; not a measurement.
{"formula": "GdV6Sn6", "space_group": "P6/mmm", "property": "Mössbauer parameters", "of": {"nucleus": "119Sn"}, "method": {"name": "r²SCAN", "program": "dft", "known_error": "In our tests its isomer shifts missed 27 measured ones by 0.12 mm/s on average, and its splittings were typically a quarter off, and too large for tin(II)."}, "notes": ["The parameters are for atoms at rest. Velocities are for the γ ray of 23.87 keV. The splitting has the sign of eQVzz, for the excited level's tabulated quadrupole moment Q of −132 mb (Stone, IAEA, INDC(NDS)-0833, 2021). A site's number counts its element's sites in the structure's order.", "The hyperfine field rests on the calculated magnetic order, leaves out its orbital and dipolar parts, and isn't given as a value. At Sb in Pd₂MnSb it was 15% too large (Phys. Rev. C 13, OSTI 7362589).", "The isomer shift is against CaSnO₃ or SnO₂, from the density at the nucleus by a straight line that is fitted to the measured shifts of 27 sites. How well it ranks similar crystals hasn't been tested.", "Spin–orbit coupling is left out, which can move the gradients at and beside Gd and Sn. In our tests it moved some heavy elements' by next to nothing, and Bi's in Bi₂Se₃ by over half.", "The gradients are those of the magnetic state, whose order, uneven filling of the orbitals or slight distortion can give a site a gradient or an asymmetry that the structure's symmetry forbids.", "The remaining notes are on the crystal's structure and ground state.", "r²SCAN can give a metal moments that are too large, or that the real one lacks, and can choose the wrong order.", "r²SCAN's large moments on V made several metals' volumes over 5% too large in our tests."], "caution": "The crystal's structure or ground state is in some doubt; see the notes after the results.", "values": {"sites": {"Sn1": {"isomer_shift_mm_per_s": 1.71, "quadrupole_splitting_mm_per_s": 1.42, "Vzz_1e21_V_per_m2": -17.2, "asymmetry": 0.05, "Vzz_axis": "along c", "contact_hyperfine_field_T": null}, "Sn2": {"isomer_shift_mm_per_s": 1.93, "quadrupole_splitting_mm_per_s": 2.05, "Vzz_1e21_V_per_m2": -24.7, "asymmetry": 0.07, "Vzz_axis": "along c", "contact_hyperfine_field_T": null}, "Sn3": {"isomer_shift_mm_per_s": 1.77, "quadrupole_splitting_mm_per_s": -0.51, "Vzz_1e21_V_per_m2": 6.09, "asymmetry": 0.2, "Vzz_axis": "along c (along its bonds to Gd and Sn)", "contact_hyperfine_field_T": null}}, "mean_isomer_shift_mm_per_s": 1.8}, "structure": {"cell": {"a": 5.578, "c": 9.249}, "sites": [["Gd", "1a", 0, 0, 0], ["V", "6i", 0.5, 0, 0.2479], ["Sn", "2c", "1/3", "2/3", 0], ["Sn", "2d", "1/3", "2/3", 0.5], ["Sn", "2e", 0, 0, 0.3356]], "relaxed_in": "r²SCAN", "starting_structure": "a calculated one from the Open Quantum Materials Database"}, "ground_state": {"method": "r²SCAN", "program": "dft", "energy_above_hull_meV_per_atom": 0, "magnetic_order": "ferrimagnetic"}, "notes_on_the_results": {"notes": ["At Sn1 the calculation gives a contact hyperfine field of +7.9 T, counted as positive along the crystal's net spin moment.", "At Sn2 the calculation gives a contact hyperfine field of +10.2 T, counted as positive along the crystal's net spin moment.", "At Sn3 the calculation gives a contact hyperfine field of +12.7 T, counted as positive along the crystal's net spin moment.", "By Löwdin's projections, Sn1's valence shell holds 1.35 s and 3.11 p electrons, of which the p orbital along the axis of Vzz holds 1.17 electrons, and the two across it 0.97 each on average; Sn2's valence shell holds 1.46 s and 2.85 p electrons, of which the p orbital along the axis of Vzz holds 1.16 electrons, and the two across it 0.85 each on average; Sn3's valence shell holds 1.43 s and 3.04 p electrons, of which the p orbital along the axis of Vzz holds 0.94 electrons, and the two across it 1.05 each on average. These counts move charge from anions to cations, so they compare only between sites with like neighbours, and to about 0.03 electron. In our tests such counts followed large changes of a gradient, but not always those of about 10%. In a few test crystals an s electron was worth about +3.6 mm/s of shift, and a p electron −0.4.", "The remaining notes are on the crystal's structure and ground state.", "In its magnetic order, a distortion strains the crystal by up to 0.6%, which is averaged out in the structure that is given."]}, "run_times": {"this_property": ["r²SCAN single point with electric field gradients, 2 runs (13 atoms, spin-polarised): 75 s (360 k-points) and 2.5 min (864 k-points) on 16 vCPUs (AMD EPYC).", "r²SCAN single point (13 atoms, 360 k-points, spin-polarised): 74 s on 16 vCPUs (AMD EPYC).", "Together these used 79 vCPU-minutes."]}}